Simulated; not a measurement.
{"formula": "RbAu3Se2", "space_group": "P-3m1", "property": "spin–orbit splittings at the band edges", "method": {"name": "r²SCAN with spin–orbit coupling", "program": "dft", "known_error": "In our tests on 11 semiconductors with no atom heavier than tellurium, r²SCAN's split-off energies were typically 5% under the measured ones (in Carrier and Wei, arXiv:cond-mat/0403409), while its gaps are usually too narrow, and its spin splittings have had only one test against measurement (Sakano et al., arXiv:1205.3005)."}, "notes": ["The bands, and so the gap, were made self-consistent with spin–orbit coupling, with no atom moved.", "The crystal has an inversion, which with time reversal keeps every level twofold, so no band's spins are split.", "Coordinates of k are in the reciprocal axes of the conventional cell.", "The remaining notes are on the crystal's structure and ground state.", "The gap in r²SCAN+rVV10 is typically 20 to 30% too narrow, by our tests.", "With spin–orbit coupling a gap in r²SCAN+rVV10 is usually too narrow, so it needn't be nearer the real one than the gap without."], "values": {"r²SCAN_gap_without_the_coupling_eV": 1.57, "r²SCAN_gap_with_the_coupling_eV": 1.34, "valence_top_at": "A", "conduction_bottom_at": "near k = (0, 0, 0.1)", "valence_spin_splitting_meV": 0, "valence_spin_splitting_coefficient_α_eV_Å": 0, "conduction_spin_splitting_meV": 0, "conduction_spin_splitting_coefficient_α_eV_Å": 0}, "structure": {"cell": {"a": 6.076, "c": 5.223}, "sites": [["Rb", "1a", 0, 0, 0], ["Au", "3f", 0.5, 0, 0.5], ["Se", "2d", "1/3", "2/3", 0.1691]], "relaxed_in": "r²SCAN+rVV10", "starting_structure": "a measured one from the Crystallography Open Database"}, "ground_state": {"method": "r²SCAN+rVV10", "program": "dft", "energy_above_hull_meV_per_atom": 24, "magnetic_order": "none"}, "notes_on_the_results": {"notes": ["Without the coupling, neither edge is a threefold level that lies clear of the other bands, so no split-off energy is given."]}, "run_times": {"this_property": ["r²SCAN single point, 2 runs (6 atoms): 5 s (80 k-points) and 10 s (252 k-points) on 4 vCPUs (AMD EPYC).", "r²SCAN single point with band energies, 2 runs (6 atoms, 80 k-points): 10 s (bands at 16 k-points) and 11 s (bands at 53 k-points) on 4 vCPUs (AMD EPYC).", "r²SCAN+SOC single point with band energies (6 atoms, 80 k-points, with a search for the band edges over many further k-points): 8 s on 16 vCPUs (AMD EPYC).", "Together these used 4.5 vCPU-minutes."]}}